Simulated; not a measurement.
{"formula": "RbMgPdF6", "space_group": "Imma", "property": "band gap", "method": {"name": "HSE06, without phonons or spin–orbit coupling", "program": "dft", "known_error": "In our one test on a magnet of a 4d or 5d metal HSE06's gap was about 2 eV wider than the measured one, and in 44 magnetic insulators of 3d metals it missed by 0.7 eV on average."}, "notes": ["HSE06's band edges were sought on its k-mesh, at points where the ground state's bands lie at or near their edges, and where its own levels pointed to a narrower gap. So a place that symmetry doesn't fix is usually taken from those bands, and is only rough.", "Excitations within a partly filled d shell can absorb light far below this gap.", "Coordinates of k are in the reciprocal axes of the conventional cell.", "The remaining notes are on the crystal's structure and ground state.", "r²SCAN can choose the wrong magnetic order, or give one to a crystal that really has none."], "structure": {"cell": {"a": 7.153, "b": 7.76, "c": 10.168}, "sites": [["Rb", "4e", 0, 0.25, 0.6032], ["Mg", "4c", 0.25, 0.25, 0.25], ["Pd", "4a", 0, 0, 0], ["F", "4e", 0, 0.25, 0.3144], ["F", "4e", 0, 0.25, 0.9071], ["F", "16j", 0.2026, 0.0616, 0.1202]], "relaxed_in": "r²SCAN", "starting_structure": "a calculated one from the Alexandria database"}, "values": {"band_gap_eV": 2.94, "gap_type": "direct", "valence_top_at": "near k = (0.44, 0.5, 0.47)", "conduction_bottom_at": "near k = (0.44, 0.5, 0.47)", "least_direct_gap_eV": 2.94, "sizes_of_the_largest_moments_within_atomic_spheres_μB": {"Pd": 0.6}}, "ground_state": {"method": "r²SCAN", "program": "dft", "energy_above_hull_meV_per_atom": 43, "band_gap_eV": 1.16, "magnetic_order": "antiferromagnetic"}, "notes_on_the_results": {"notes": ["The valence bands are as high at the zone-boundary point k = (0.5, 0.5, 0), to within 0.01 eV.", "The conduction bands are as low at the zone-boundary point k = (0.5, 0, 0.5), to within 0.01 eV."]}, "run_times": {"this_property": ["HSE06 single point with band energies (18 atoms, 3×3×3 k-mesh, bands at 7 k-points, spin-polarised): 52 s on 16 vCPUs (Intel Xeon)."]}}